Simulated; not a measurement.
{"material": "amorphous Hf₃₅Ti₃₄Sc₃₁ oxide", "family": "amorphous high-κ oxides", "design": {"base": "Ti", "second": "Hf", "second_percent": 35, "third": "Sc", "third_percent": 31, "fourth": null, "fourth_percent": 0, "nitrogen": 0}, "nominal_atomic_percent": {"Hf": 12.3, "O": 64.85, "Sc": 10.9, "Ti": 11.95}, "method": "One cell of this glass, which learned potentials quenched from the melt and DFT then relaxed. One cell's values scatter about the glass's. Springs kept the hot anions from pairing. So fast a quench leaves more disorder than a real glass has, and the composition may really crystallise or unmix. VASP then calculated the cells in r²SCAN+rVV10 at one k-point, without spin. A cell counts as relaxed if no force is over 0.15 eV/Å. A learned potential proposes how the ions follow a strain or a field, and directions in which it slides are pinned. That can leave one cell's modulus a fifth too high. The moduli are Voigt's averages, an upper bound. Neighbours are counted within 1.32 times the cation's usual distance to its three nearest anions, and their means are over the cations. The mean bond length averages each kind of bond's median. The formation energy is from the elements' crystals and molecules, whose runs had their own cutoff and k-meshes, with no correction. The electrons' responses are plain r²SCAN's. The spectrum is of independent electrons on a finer mesh, with the empty bands raised by HSE06's shift. Tauc's line is fitted where α is 30,000 to 200,000 per cm, and no gap is given where it ends well below the cells' lowest transitions. The index is at 633 nm, from ε∞ in a finite field, with that spectrum's dispersion.", "check_against_measurements": {"summary": "Against measurements on dense films and bulk glasses of oxides and oxynitrides, this method's mean error, and its root-mean-square error in a change, were: density 1% low and 5% (45 cases); Young's modulus 18% low and 21% (29 cases); index 1% high and 3% (34 cases); dielectric constant κ 3% low and 37% (76 cases); Tauc gap 13% low and 23% (31 cases, and 1 with no value). Over amorphous materials of all sorts, they were 1% high and 2% for 50 bond lengths, and 1% high and 13% for 53 coordination numbers. No formation energy or thermal conductivity was compared.", "properties": {"density": {"bar": "met", "least_change_taken_as_resolved": "12%"}, "Young's modulus": {"bar": "missed, with an error in a change of 21% (23% among films), against a bar of 11% and 64% for predicting no change", "least_change_taken_as_resolved": "26%"}, "refractive index": {"bar": "missed, with an error in a change of 4.1% among films, against a bar of 3.5% and 19% for predicting no change", "least_change_taken_as_resolved": "7%"}, "dielectric constant κ": {"bar": "missed, with an error in a change of 37% (45% among films), against a bar of 15% and 90% for predicting no change", "least_change_taken_as_resolved": "57%"}, "Tauc gap": {"bar": "missed, with an error in a change of 23%, against a bar of 9% and 39% for predicting no change", "least_change_taken_as_resolved": "26%"}, "mean bond length": {"bar": "missed, with an error in a change of 2.7% among films, against a bar of 2% and 22% for predicting no change", "least_change_taken_as_resolved": "4%"}, "mean coordination number": {"bar": "missed, with an error in a change of 13% (15% among films), against a bar of 10% and 69% for predicting no change", "least_change_taken_as_resolved": "17%"}}}, "atoms_in_the_cell": {"Hf": 13, "O": 65, "Sc": 10, "Ti": 12}, "density_g_per_cm3": 6.03, "youngs_modulus_gpa": 149.346, "mean_coordination": 6.057, "mean_bond_length_angstrom": 2.062, "formation_energy_ev_per_atom": -3.608, "static_dielectric_constant": 22.567, "refractive_index": 2.179, "tauc_gap_ev": 4.352, "bulk_modulus_gpa": 144.466, "shear_modulus_gpa": 56.242, "electronic_dielectric_constant": 4.554, "hse06_gap_between_levels_at_gamma_ev": 4.224, "failures": [], "structure_from_the_learned_potential": {"cubic_cell_side_angstrom": 10.656, "positions_angstrom": {"Hf": [[1.248, 8.831, 4.215], [6.86, 6.239, 8.13], [3.717, 0.652, 5.951], [0.763, 1.395, 6.113], [10.379, 5.531, 3.364], [1.032, 7.629, 9.384], [7.876, 0.593, 1.379], [1.615, 5.152, 6.35], [10.072, 8.607, 1.387], [6.812, 2.156, 7.176], [4.437, 4.074, 8.848], [9.084, 10.124, 8.565], [8.272, 4.782, 5.557]], "O": [[3.366, 4.4, 7.134], [9.301, 3.751, 4.09], [7.807, 1.242, 3.405], [8.524, 3.321, 7.003], [6.301, 1.013, 0.186], [0.766, 9.334, 10.592], [4.997, 0.159, 7.495], [10.479, 3.443, 9.76], [6.761, 3.569, 4.898], [2.935, 7.992, 8.225], [5.83, 2.427, 2.466], [8.19, 8.933, 7.212], [4.179, 9.23, 5.704], [3.526, 5.803, 1.841], [7.505, 0.694, 8.366], [6.414, 9.933, 1.973], [2.347, 1.168, 7.423], [8.662, 6.086, 7.192], [2.324, 2.277, 4.989], [3.711, 0.883, 10.479], [3.788, 6.17, 5.525], [1.851, 3.887, 1.366], [5.151, 7.532, 0.703], [2.626, 3.312, 9.37], [9.902, 1.008, 4.848], [1.686, 4.962, 4.059], [1.19, 1.644, 0.189], [6.94, 8.732, 4.727], [1.818, 10.446, 5.268], [8.164, 4.94, 9.419], [0.594, 2.531, 2.912], [3.058, 1.737, 2.179], [9.882, 4.824, 1.506], [5.417, 6.275, 3.332], [10.246, 6.984, 10.579], [4.734, 0.646, 4.046], [0.678, 3.392, 6.973], [1.665, 7.48, 5.914], [4.536, 3.706, 0.305], [10.356, 5.629, 5.495], [2.776, 7.523, 10.547], [2.868, 7.721, 3.399], [5.386, 7.706, 7.525], [3.572, 9.597, 1.647], [5.421, 9.326, 9.645], [7.058, 0.683, 5.7], [8.263, 7.534, 1.529], [0.228, 7.347, 2.821], [5.003, 2.318, 5.947], [4.05, 4.031, 3.745], [5.426, 2.34, 8.715], [8.624, 9.885, 10.587], [7.44, 7.266, 9.736], [10.598, 8.699, 8.116], [9.027, 9.941, 2.523], [9.271, 2.099, 1.442], [8.449, 6.162, 3.903], [5.001, 5.964, 9.279], [6.595, 6.083, 5.709], [0.707, 5.985, 8.006], [10.039, 8.821, 5.023], [6.083, 4.382, 7.505], [7.112, 5.108, 1.262], [10.37, 0.865, 7.853], [0.908, 9.808, 2.499]], "Sc": [[4.835, 0.545, 1.888], [9.728, 4.497, 8.244], [10.018, 7.562, 6.583], [6.851, 8.571, 0.507], [1.148, 2.084, 8.856], [5.426, 4.438, 1.983], [6.301, 9.484, 6.635], [4.994, 4.441, 5.713], [1.935, 10.586, 1.017], [8.48, 10.115, 4.474]], "Ti": [[9.531, 2.136, 3.418], [3.543, 7.785, 6.47], [2.974, 2.752, 0.458], [6.845, 7.021, 4.12], [6.11, 1.863, 4.212], [8.38, 5.929, 0.358], [2.388, 3.015, 3.365], [4.446, 7.746, 9.408], [3.588, 7.742, 1.515], [5.214, 0.59, 9.437], [3.38, 5.928, 3.605], [0.074, 3.24, 0.902]]}}, "structure_relaxed_by_dft": {"cubic_cell_side_angstrom": 10.648, "positions_angstrom": {"Hf": [[1.238, 8.827, 4.217], [6.865, 6.243, 8.122], [3.694, 0.653, 5.943], [0.744, 1.398, 6.121], [10.374, 5.52, 3.367], [1.029, 7.615, 9.374], [7.877, 0.612, 1.366], [1.623, 5.146, 6.338], [10.067, 8.603, 1.386], [6.812, 2.17, 7.159], [4.449, 4.063, 8.844], [9.072, 10.102, 8.556], [8.271, 4.771, 5.558]], "O": [[3.377, 4.398, 7.134], [9.274, 3.761, 4.066], [7.804, 1.252, 3.391], [8.533, 3.317, 7.011], [6.294, 0.995, 0.174], [0.773, 9.321, 10.582], [4.979, 0.154, 7.482], [10.485, 3.463, 9.755], [6.763, 3.542, 4.933], [2.917, 7.97, 8.215], [5.833, 2.417, 2.466], [8.17, 8.902, 7.215], [4.15, 9.223, 5.69], [3.551, 5.789, 1.833], [7.482, 0.669, 8.337], [6.42, 9.941, 1.98], [2.344, 1.171, 7.421], [8.665, 6.077, 7.183], [2.326, 2.271, 4.994], [3.706, 0.889, 10.47], [3.772, 6.161, 5.519], [1.86, 3.901, 1.354], [5.152, 7.513, 0.704], [2.636, 3.305, 9.36], [9.889, 1.018, 4.845], [1.687, 4.958, 4.051], [1.187, 1.658, 0.193], [6.928, 8.717, 4.749], [1.797, 10.448, 5.27], [8.15, 4.962, 9.404], [0.593, 2.559, 2.919], [3.057, 1.743, 2.174], [9.882, 4.835, 1.505], [5.417, 6.235, 3.352], [10.235, 6.972, 10.576], [4.717, 0.648, 4.045], [0.687, 3.389, 6.974], [1.643, 7.469, 5.895], [4.55, 3.697, 0.305], [10.355, 5.591, 5.498], [2.771, 7.506, 10.538], [2.857, 7.705, 3.385], [5.374, 7.705, 7.514], [3.569, 9.585, 1.636], [5.389, 9.315, 9.635], [7.051, 0.68, 5.685], [8.25, 7.536, 1.522], [0.212, 7.347, 2.837], [4.994, 2.314, 5.946], [4.048, 4.019, 3.752], [5.431, 2.331, 8.697], [8.622, 9.884, 10.578], [7.429, 7.288, 9.719], [10.577, 8.683, 8.111], [9.022, 9.945, 2.514], [9.276, 2.106, 1.434], [8.452, 6.176, 3.926], [5.003, 5.958, 9.267], [6.589, 6.073, 5.714], [0.719, 5.982, 7.997], [10.019, 8.824, 5.014], [6.093, 4.373, 7.501], [7.123, 5.096, 1.268], [10.361, 0.853, 7.852], [0.909, 9.805, 2.496]], "Sc": [[4.834, 0.54, 1.885], [9.734, 4.506, 8.239], [10.013, 7.55, 6.566], [6.836, 8.571, 0.507], [1.148, 2.082, 8.85], [5.439, 4.432, 1.984], [6.297, 9.479, 6.647], [4.987, 4.448, 5.711], [1.93, 10.583, 1.005], [8.465, 10.111, 4.457]], "Ti": [[9.518, 2.14, 3.413], [3.539, 7.774, 6.469], [2.982, 2.759, 0.454], [6.843, 7.016, 4.132], [6.101, 1.852, 4.224], [8.392, 5.931, 0.362], [2.393, 3.012, 3.373], [4.439, 7.727, 9.397], [3.581, 7.733, 1.511], [5.205, 0.588, 9.413], [3.376, 5.924, 3.595], [0.085, 3.246, 0.903]]}}, "run_times": ["melt and quench on the learned potential PET-MAD-S 1.6 (with VASP's single points, to correct its pressure), 6 runs (97 to 102 atoms): 6,705 to 11,415 s each on 4 vCPUs (AMD EPYC).", "r²SCAN+rVV10 relaxation in VASP, 6 runs (97 to 102 atoms): 357 to 2,553 s each on 16 vCPUs (AMD EPYC, Intel Xeon).", "r²SCAN response to a field in VASP, 4 runs (97 to 102 atoms): 2,453 to 3,285 s each on 16 vCPUs (AMD EPYC, Intel Xeon).", "r²SCAN+rVV10 force constants in VASP, 4 runs (97 to 102 atoms): 913 to 1,153 s each on 16 vCPUs (AMD EPYC).", "r²SCAN+rVV10 elastic constants in VASP, 6 runs (97 to 102 atoms): 990 to 2,849 s each on 16 vCPUs (AMD EPYC, Intel Xeon).", "HSE06 levels in VASP, 4 runs (97 to 102 atoms): 291 to 411 s each on 16 vCPUs (AMD EPYC).", "r²SCAN optical spectrum in VASP, 4 runs (97 to 102 atoms): 854 to 1,921 s each on 16 vCPUs (AMD EPYC, Intel Xeon)."]}